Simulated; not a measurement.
{"material": "amorphous AlSmO₃ on Si", "family": "amorphous insulators on silicon, germanium and other cubic channels", "design": {"channel": "Si", "host": "Al", "guest": "Sm", "share": 0.5, "nitrogen": 0}, "what": "one cell of amorphous AlSmO₃", "formula": "Al21Sm21O63", "method": "Quenched from the melt with the learned potential PET-MAD, which also gave the vibrations, and relaxed with its cell in r²SCAN (our DFT code). The gap with vibrations is from one snapshot, so its difference from the gap at rest is noisy. A gap is at Γ. It passes over one filled level for every 20 anions, and up to as many empty ones that are spread over fewer than ten atoms. The optical permittivity is from r²SCAN in VASP.", "check_against_measurements": {"summary": "This method failed its check, against internal photoemission from one group on 12 channels and photoemission from seven groups on silicon. Between channels, a change in the insulator's conduction edge over the channel's valence edge was 0.68 eV off (root mean square), where 0.5 was allowed and predicting no change gives 0.70. A change of insulator was 0.69 eV off for electrons, against 0.64, and 0.87 for holes, against 0.92. Without silica, both were about twice as far off as predicting no change. Against internal photoemission, the conduction edges of insulators other than silica lay 0.5 eV too low on silicon, on average, and 0.5 eV too high on germanium. Barriers for holes were 0.7 eV too high on average, and Al₂O₃'s and HfO₂'s on silicon 0.9 to 2.3 eV too high. Nine of the alloy channels weren't compared, SiGe among them. The channel's gap, which the barrier for electrons subtracts, is unchecked, as are the density, the permittivity and the bonds.", "properties": {}}, "known_limit": "Where our DFT code holds a lanthanide's 4f shell in the core, it uses pslibrary's PAW files with an added f projector. That projector was set by agreement with VASP, so a repeat in VASP isn't wholly independent.", "caveats": ["The learned potential treated Sm as Y. DFT has Sm with its 4f shell in the core, so the edges leave out any 4f levels.", "By our own rule, a cell is partly crystallised if its cations' strongest Bragg peak is over half a perfect crystal's. Glassy ones have 0.15 to 0.4 of it, and some lie between.", "The hybrid's gaps of these glasses can miss those of real films by about 2 eV either way. Silica's is 9.9 eV against a measured 8.9 (Afanas'ev and Stesmans, 2000)."], "quench_ps": 13.8, "partly_crystallised": false, "density_g_cm3": 5.202, "optical_permittivity_zz": 3.295, "gap_ev": {"r2scan": 4.07, "hse06": 5.062, "dielectric_dependent_pbe0": 6.285, "dielectric_dependent_pbe0_with_vibrations": 6.122}, "cations": {"Al": {"anions_around": 4.143, "median_bond_angstrom": 1.768}, "Sm": {"anions_around": 6.571, "median_bond_angstrom": 2.372}}, "largest_force_left_ev_angstrom": 0.025, "structure_from_learned_potential": {"lattice_angstrom": [[11.308, 0.0, 0.0], [0.0, 11.308, 0.0], [0.0, 0.0, 11.308]], "sites_fractional": [["Al", 0.9891, 0.2504, 0.541], ["O", 0.6646, 0.6318, 0.0887], ["Al", 0.235, 0.5021, 0.3277], ["Sm", 0.5998, 0.7106, 0.9031], ["Al", 0.2907, 0.6747, 0.9879], ["Sm", 0.5065, 0.2652, 0.051], ["O", 0.6919, 0.4165, 0.6044], ["Sm", 0.1801, 0.1938, 0.8918], ["Sm", 0.9233, 0.9621, 0.6459], ["O", 0.111, 0.3412, 0.5388], ["Sm", 0.1309, 0.0091, 0.4098], ["O", 0.2746, 0.134, 0.4061], ["O", 0.5608, 0.5238, 0.8321], ["O", 0.8193, 0.0623, 0.327], ["O", 0.0117, 0.5656, 0.8673], ["O", 0.0149, 0.1001, 0.5388], ["O", 0.9057, 0.2878, 0.1904], ["Al", 0.5768, 0.0354, 0.5749], ["O", 0.0709, 0.9305, 0.9981], ["O", 0.7837, 0.5346, 0.8976], ["Sm", 0.979, 0.6706, 0.5015], ["Al", 0.1367, 0.0203, 0.1068], ["O", 0.5334, 0.1317, 0.1846], ["Al", 0.6974, 0.8388, 0.6563], ["Al", 0.134, 0.8844, 0.8644], ["O", 0.5275, 0.3111, 0.8545], ["Sm", 0.7472, 0.2336, 0.3061], ["O", 0.5527, 0.893, 0.6418], ["O", 0.8451, 0.5422, 0.4176], ["O", 0.902, 0.08, 0.7993], ["O", 0.6928, 0.7189, 0.2887], ["O", 0.2646, 0.5213, 0.9717], ["Sm", 0.8691, 0.679, 0.7694], ["O", 0.4596, 0.3724, 0.6024], ["Al", 0.2501, 0.6902, 0.7156], ["O", 0.6676, 0.6894, 0.7067], ["Sm", 0.244, 0.7357, 0.4558], ["Sm", 0.2941, 0.263, 0.5526], ["Al", 0.7053, 0.5823, 0.3622], ["O", 0.8494, 0.859, 0.2157], ["O", 0.3164, 0.2962, 0.9952], ["O", 0.3604, 0.5837, 0.7151], ["Al", 0.6204, 0.1941, 0.8135], ["Al", 0.2823, 0.4199, 0.0903], ["O", 0.2887, 0.995, 0.1266], ["Al", 0.9115, 0.5772, 0.984], ["O", 0.4791, 0.8686, 0.8844], ["O", 0.5817, 0.1075, 0.9321], ["Al", 0.7634, 0.7576, 0.1295], ["O", 0.8273, 0.7823, 0.5597], ["O", 0.4635, 0.8547, 0.2027], ["O", 0.227, 0.3227, 0.7535], ["O", 0.7463, 0.2853, 0.8368], ["Sm", 0.485, 0.4195, 0.3582], ["Sm", 0.9805, 0.442, 0.2794], ["O", 0.8723, 0.7291, 0.0015], ["O", 0.8799, 0.317, 0.4439], ["O", 0.0535, 0.0034, 0.2372], ["Sm", 0.3781, 0.4288, 0.8295], ["Sm", 0.7345, 0.8964, 0.3905], ["Sm", 0.488, 0.6625, 0.1921], ["O", 0.1114, 0.1681, 0.0727], ["O", 0.0732, 0.8392, 0.4851], ["O", 0.2784, 0.887, 0.3439], ["Sm", 0.871, 0.9296, 0.9405], ["Al", 0.9617, 0.2135, 0.0648], ["O", 0.2308, 0.7548, 0.8612], ["O", 0.5743, 0.9984, 0.4197], ["O", 0.1347, 0.6283, 0.6309], ["O", 0.7407, 0.9811, 0.5738], ["O", 0.0086, 0.8426, 0.7812], ["Al", 0.8869, 0.2333, 0.8052], ["O", 0.217, 0.013, 0.8217], ["Al", 0.835, 0.4329, 0.5524], ["Al", 0.3061, 0.8555, 0.1927], ["O", 0.3486, 0.6117, 0.3324], ["Al", 0.5942, 0.2977, 0.5779], ["O", 0.2498, 0.7342, 0.1237], ["Al", 0.9011, 0.0027, 0.2099], ["O", 0.8834, 0.521, 0.1276], ["O", 0.4443, 0.6681, 0.0092], ["O", 0.9866, 0.2753, 0.9188], ["Sm", 0.5272, 0.9634, 0.0406], ["O", 0.6282, 0.1688, 0.6597], ["O", 0.4235, 0.4288, 0.1665], ["Sm", 0.4227, 0.0463, 0.3216], ["O", 0.1696, 0.4381, 0.1986], ["O", 0.9239, 0.3088, 0.6725], ["O", 0.307, 0.3902, 0.4057], ["O", 0.1074, 0.5794, 0.3795], ["Sm", 0.3866, 0.9415, 0.731], ["O", 0.6819, 0.4558, 0.2658], ["O", 0.8772, 0.0796, 0.0756], ["Al", 0.6703, 0.4211, 0.8822], ["O", 0.4222, 0.0893, 0.6056], ["O", 0.3022, 0.8046, 0.6246], ["Al", 0.7259, 0.492, 0.1194], ["O", 0.6626, 0.3802, 0.0378], ["O", 0.9127, 0.5402, 0.6353], ["O", 0.778, 0.8622, 0.7877], ["Sm", 0.0746, 0.4546, 0.7151], ["O", 0.6859, 0.8609, 0.0372], ["O", 0.5732, 0.5738, 0.4415], ["Sm", 0.5447, 0.5615, 0.6365], ["O", 0.5949, 0.2684, 0.4239]]}, "structure_after_r2scan": {"lattice_angstrom": [[11.185, -0.116, 0.096], [-0.116, 11.492, -0.164], [0.096, -0.164, 11.756]], "sites_fractional": [["Al", 0.9836, 0.2665, 0.5647], ["O", 0.6742, 0.6388, 0.0974], ["Al", 0.2402, 0.5118, 0.3351], ["Sm", 0.6171, 0.6999, 0.8774], ["Al", 0.2962, 0.6905, 0.9874], ["Sm", 0.4979, 0.2668, 0.0612], ["O", 0.6786, 0.4109, 0.6309], ["Sm", 0.1695, 0.1816, 0.9021], ["Sm", 0.9248, 0.9866, 0.6246], ["O", 0.1017, 0.365, 0.5414], ["Sm", 0.1106, 0.0223, 0.385], ["O", 0.2653, 0.1484, 0.3916], ["O", 0.5446, 0.5196, 0.8239], ["O", 0.8919, 0.0172, 0.3411], ["O", 0.0163, 0.5502, 0.8772], ["O", 0.0419, 0.127, 0.5443], ["O", 0.9086, 0.2677, 0.2178], ["Al", 0.6108, 0.0664, 0.5427], ["O", 0.0894, 0.9736, 0.9642], ["O", 0.773, 0.5385, 0.889], ["Sm", 0.9729, 0.6745, 0.5027], ["Al", 0.1484, 0.0166, 0.0962], ["O", 0.5197, 0.1989, 0.2338], ["Al", 0.6979, 0.8151, 0.6552], ["Al", 0.1541, 0.9022, 0.8457], ["O", 0.5226, 0.305, 0.8631], ["Sm", 0.7702, 0.1766, 0.3673], ["O", 0.611, 0.9153, 0.5903], ["O", 0.8243, 0.5457, 0.4264], ["O", 0.8695, 0.0809, 0.792], ["O", 0.6402, 0.7066, 0.3297], ["O", 0.2791, 0.5376, 0.9868], ["Sm", 0.9234, 0.6888, 0.7754], ["O", 0.4381, 0.3511, 0.6341], ["Al", 0.2421, 0.6935, 0.7196], ["O", 0.6273, 0.6845, 0.6769], ["Sm", 0.2462, 0.7566, 0.4502], ["Sm", 0.2707, 0.2664, 0.5448], ["Al", 0.6807, 0.5696, 0.3703], ["O", 0.8352, 0.8273, 0.2125], ["O", 0.3006, 0.3073, 0.0034], ["O", 0.2982, 0.5539, 0.7188], ["Al", 0.6152, 0.1872, 0.8311], ["Al", 0.2779, 0.4345, 0.0969], ["O", 0.3024, 0.9916, 0.1024], ["Al", 0.9012, 0.5647, 0.9766], ["O", 0.5158, 0.871, 0.8313], ["O", 0.5781, 0.1066, 0.9511], ["Al", 0.7738, 0.759, 0.0925], ["O", 0.8254, 0.8077, 0.5578], ["O", 0.466, 0.866, 0.2028], ["O", 0.2102, 0.3047, 0.763], ["O", 0.7403, 0.2857, 0.8426], ["Sm", 0.4928, 0.3675, 0.3408], ["Sm", 0.9691, 0.4416, 0.276], ["O", 0.8868, 0.7227, 0.9873], ["O", 0.8704, 0.3245, 0.4779], ["O", 0.074, 0.9439, 0.2038], ["Sm", 0.3641, 0.4148, 0.8385], ["Sm", 0.7342, 0.8709, 0.3911], ["Sm", 0.4847, 0.6678, 0.193], ["O", 0.1142, 0.1632, 0.1016], ["O", 0.0713, 0.8573, 0.4859], ["O", 0.2753, 0.9035, 0.335], ["Sm", 0.8713, 0.9446, 0.9216], ["Al", 0.9597, 0.191, 0.0942], ["O", 0.2318, 0.7633, 0.8605], ["O", 0.6274, 0.0238, 0.3811], ["O", 0.1013, 0.6665, 0.6574], ["O", 0.7763, 0.0807, 0.5386], ["O", 0.018, 0.8715, 0.7759], ["Al", 0.8825, 0.2312, 0.8234], ["O", 0.2507, 0.0137, 0.7966], ["Al", 0.8084, 0.4493, 0.5549], ["Al", 0.3071, 0.8674, 0.1901], ["O", 0.3418, 0.6322, 0.3314], ["Al", 0.5798, 0.2911, 0.6114], ["O", 0.2531, 0.7449, 0.1208], ["Al", 0.9184, 0.9574, 0.2054], ["O", 0.8786, 0.5061, 0.1136], ["O", 0.4526, 0.7196, 0.9985], ["O", 0.9688, 0.2379, 0.9491], ["Sm", 0.509, 0.9331, 0.0108], ["O", 0.5931, 0.1546, 0.6856], ["O", 0.417, 0.4416, 0.1694], ["Sm", 0.4334, 0.0516, 0.3387], ["O", 0.1683, 0.4493, 0.2089], ["O", 0.9516, 0.2986, 0.709], ["O", 0.3124, 0.4081, 0.4148], ["O", 0.1105, 0.5873, 0.3913], ["Sm", 0.4191, 0.9451, 0.6908], ["O", 0.6746, 0.4616, 0.2595], ["O", 0.8828, 0.0521, 0.0964], ["Al", 0.6579, 0.4215, 0.8763], ["O", 0.443, 0.0562, 0.5341], ["O", 0.3307, 0.7758, 0.6248], ["Al", 0.7174, 0.494, 0.121], ["O", 0.6452, 0.399, 0.0291], ["O", 0.9057, 0.5407, 0.6354], ["O", 0.7754, 0.8294, 0.7843], ["Sm", 0.0893, 0.4593, 0.7145], ["O", 0.6954, 0.861, 0.0167], ["O", 0.5665, 0.5146, 0.4534], ["Sm", 0.499, 0.5484, 0.6273], ["O", 0.5964, 0.2356, 0.4709]]}, "run_times": ["r²SCAN and HSE06 on the channel's crystal in our DFT code (8 atoms): 26 s on 16 vCPUs (Intel Xeon).", "melt, quench and vibrations of the glass with PET-MAD, 6 runs (105 atoms): 2,243 to 2,611 s each on 4 vCPUs (AMD EPYC).", "r²SCAN relaxation of the glass in our DFT code, 6 runs (105 atoms): 200 to 678 s each on 16 vCPUs (AMD EPYC, Intel Xeon).", "levels of the glass in our DFT code, once with HSE06 and twice with dielectric-dependent PBE0, 6 runs (105 atoms): 163 to 250 s each on 16 vCPUs (AMD EPYC).", "melt and quench of the insulator on the channel with PET-MAD, 10 runs (224 atoms): 530 to 1,203 s each on 16 vCPUs (AMD EPYC, Intel Xeon).", "r²SCAN relaxation of the stack in our DFT code, 10 runs (224 atoms): 123 to 314 s each on 16 vCPUs (AMD EPYC, Intel Xeon)."]}